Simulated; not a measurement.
{"formula": "YAl2", "space_group": "Fd-3m", "property": "the elastic constants, and the bulk, shear and Young's moduli", "method": {"name": "small strains, starting from the crystal as relaxed in RPBE", "program": "our DFT code", "run_in": "RPBE", "as_run": ["Our DFT code strained the relaxed crystal, in RPBE."], "in_general": "The cell is strained slightly along each independent direction, its atoms are relaxed, and the elastic constants are read from the stresses, in the ground state's own method and magnetic order. The moduli are Hill's means for a dense polycrystal at 0 K. They say how a perfect crystal gives at first, and nothing of when it yields or breaks. Our DFT code, VASP or ABINIT gives the forces and stresses, and our own scripts fit the constants to them. Outside our DFT code they also relax the atoms, and they correct VASP's stress for its cutoff."}, "notes": ["Our DFT code strained the relaxed crystal, in RPBE."], "values": {"bulk_modulus_in_GPa": 76, "shear_modulus_in_GPa": 59, "Young's_modulus_in_GPa": 140}, "structure": {"origin_choice": 2, "cell": {"a": 7.937}, "sites": [["Y", "8a", 0.125, 0.125, 0.125], ["Al", "16d", 0.5, 0.5, 0.5]], "relaxed_in": "RPBE", "starting_structure": "a calculated one from the Materials Project"}, "notes_on_the_results": {"notes": ["Elastic constants in GPa (atoms relaxed under strains of about 2%): C₁₁ = 165, C₁₂ = 32.0, C₄₄ = 54.0.", "A polycrystal, by Hill's mean: bulk modulus 76.2 GPa, shear modulus 58.7 GPa, Young's modulus 140 GPa, Poisson's ratio 0.19."]}, "run_times": {"this_calculation": ["Our DFT code, RPBE relaxation in a fixed cell for the elastic constants, 2 runs (6 atoms, 12×12×12 k-mesh, 3 steps): 14 to 20 s each on 16 vCPUs (Intel Xeon)."]}}